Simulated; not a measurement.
{"formula": "BaTm2CuO5", "space_group": "Pnma", "property": "a calculation that gave no result", "of": "the electronic and static permittivities, Born charges and optical vibrations at Γ", "method": {"name": "the dielectric response, starting from the crystal as relaxed in r²SCAN+U (U = 3 eV on Cu)", "program": "our DFT code", "in_general": "Perturbation theory gives the electronic permittivity and, except in most magnets, the Born charges. Where it can't take the ground state's functional, another stands in. Harmonic vibrations give the ions' part. Against measurements, r²SCAN's electronic permittivity was typically 5% off (HSE06's 2%), at worst 31% high or 66% low, and the top frequency 3%. Across 120 crystals, r²SCAN's static permittivity was typically 4% off below 20, and 21% above. Our DFT code gives the electrons' response and force constants. A repeat uses VASP. Our own scripts take slopes where runs give only forces or Berry phases, impose symmetry and sum rules, find the modes, and apply Gonze and Lee's formulas.", "caveats": ["Our PAW files hold the 4f electrons of Tm in the core, as those of a trivalent ion, so its 4f moments and levels are left out unless a method treats that shell by name."]}, "notes": ["Its times may leave out other runs that it had begun."], "structure": {"cell": {"a": 12.016, "b": 5.597, "c": 7.042}, "sites": [["Ba", "4c", 0.0957, 0.25, 0.0706], ["Tm", "4c", 0.212, 0.25, 0.6168], ["Tm", "4c", 0.4261, 0.25, 0.8979], ["Cu", "4c", 0.3398, 0.25, 0.2862], ["O", "4c", 0.3986, 0.25, 0.5855], ["O", "8d", 0.0677, 0.5043, 0.6622], ["O", "8d", 0.2274, 0.0025, 0.3592]], "relaxed_in": "r²SCAN+U (U = 3 eV on Cu)", "starting_structure": "a calculated one from the Materials Project"}, "notes_on_the_results": {"notes": ["It was stopped before it finished."]}, "run_times": {"this_calculation": ["Our DFT code, r²SCAN+U finite-difference Γ-point phonons with their ground state, unfinished (72 atoms, 16 k-points, spin-polarised): 5.3 h on 16 vCPUs (AMD EPYC)."]}}